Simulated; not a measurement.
{"formula": "Al8SbAs7", "space_group": "F-43m", "property": "a dopant's or impurity's charge states, levels and formation energy", "of": {"defect": "interstitial Cl"}, "series": ["Guests between the atoms in Al8SbAs7 (F-43m)", "Cl between the atoms in different crystals"], "results": {"r²SCAN": {"method": {"name": "r²SCAN supercell at one k-point, searched from several starting structures in PBEsol, corrected for its size, and set against HSE06's band edges, with the energies of the states that are stable or nearly so from a larger supercell of 128 atoms at four k-points", "program": "VASP 6.6.1 for the supercells and the alignment of the band edges, and our DFT code for the host's permittivities, gap in HSE06 and competing phases, with our own scripts for the search, the relaxations and the size correction", "known_error": "As it's run here, against 10 measured levels of interstitials (all in Si or Ge), this method was 0.08 eV off on average, or 7% of the gap (18% at worst), where guessing mid-gap is 27% off. Any that it didn't find in the gap (2) count as at its edge. That passed our mark. The tests of the method as it's run here weren't blind: the calculation, and our rules for which values count, were refined after results on those cases had been seen, though nothing was fitted to them. Formation energies were checked only for 8 interstitial 3d metals in Si, and were 0.43 eV (16%) from measured ones on average, and mostly too low.", "formation_energies": "They are VASP's, all shifted by under 0.01 eV, which is our DFT code's difference from it on single points at a charge of −1, each with its own elements. That is because VASP's PAW files here are lighter."}, "values": {"host_band_gap_in_HSE06_eV": 1.65, "stable_charges": [1, -1], "transition_levels": [{"charges": "+1/-1", "above_valence_band_eV": 0.7, "below_conduction_band_eV": 0.95}], "formation_energy_with_fermi_level_at_valence_band_top_eV": {"+1": 2.63, "0": 3.8, "-1": 4.03}, "formation_energy_with_fermi_level_in_mid_gap_eV": 3.21, "growth_for_these_energies": {"favours_the_defect": "most", "chemical_potentials_from_elements_at_0_K_eV": {"Cl": -2.19}, "in_equilibrium_with": ["the phases into which the crystal would decompose, in its place", "elemental Sb", "solid AlSb from the Materials Project", "solid AlCl₃ from the Materials Project"]}}, "bader_charges": {"method": "Bader's partition of r²SCAN's density in our DFT code, on VASP's structures and spins, in units of e. They are usually much smaller than formal charges.", "by_the_cell's_charge": {"+1": {"guest": -0.74, "nearest_neighbours": [{"element": "Al", "count": 1, "mean_charge": 2.14, "in_the_perfect_crystal": 2.09}, {"element": "As", "count": 1, "mean_charge": -1.08, "in_the_perfect_crystal": -2.09}]}, "−1": {"guest": -1.04, "nearest_neighbours": [{"element": "Al", "count": 4, "mean_charge": 2.09, "in_the_perfect_crystal": 2.09}]}}}, "second_code": {"method": "Our DFT code repeated the stable states in r²SCAN as single points on VASP's structures and spins, with its own PAW files and its own energies of the elements. It then searched each for a lower electronic state, with the spin free and the atoms held. The structures, the band edges, any change in a larger supercell and any hydrogen-like estimate are taken from the first calculation, so those aren't checked.", "levels_above_valence_band": {"(+1/−1)": {"VASP_eV": 0.7, "dft_eV": 0.71, "difference_as_percent_of_the_gap": 0.7}}, "formation_energy_from_the_elements_in_mid_gap": {"VASP_eV": 1.01, "dft_eV": 1.01, "difference_as_percent": 0.3}, "search_by_charge": {"+1": "It found no state more than 0.05 eV lower.", "−1": "It found no state more than 0.05 eV lower."}}}, "HSE06": {"method": {"name": "HSE06 supercell at one k-point, with the atoms relaxed from where r²SCAN left them after a search in PBEsol, and corrected for its size, with r²SCAN's changes of energy in a larger supercell of 128 atoms at four k-points", "program": "Our DFT code, after the semilocal runs in VASP 6.6.1, with our own scripts for the search, the relaxations and the size correction", "known_error": "As it's run here, against 9 measured levels of interstitials (all in Si or Ge), this method was 0.13 eV off on average, or 12% of the gap (28% at worst), where guessing mid-gap is 26% off. Any that it didn't find in the gap (2) count as at its edge. That missed our pass mark, since it lacked over a fifth of the levels. It gave no value for 1 more. The tests of the method as it's run here weren't blind: the calculation, and our rules for which values count, were refined after results on those cases had been seen, though nothing was fitted to them."}, "values": {"host_band_gap_eV": 1.66, "stable_charges": [1, -1], "transition_levels": [{"charges": "+1/-1", "above_valence_band_eV": 0.68, "below_conduction_band_eV": 0.99}]}}, "DD-RSH-CAM": {"method": {"name": "DD-RSH-CAM supercell at one k-point, with the atoms relaxed from where r²SCAN left them after a search in PBEsol, and corrected for its size, with r²SCAN's changes of energy in a larger supercell of 128 atoms at four k-points", "program": "Our DFT code, after the semilocal runs in VASP 6.6.1, with our own scripts for the search, the relaxations and the size correction", "known_error": "As it's run here, against 9 measured levels of interstitials (all in Si or Ge), this method was 0.23 eV off on average, or 20% of the gap (54% at worst), and mostly too high, where guessing mid-gap is 26% off. Any that it didn't find in the gap (2) count as at its edge. That missed our pass mark, since it lacked over a fifth of the levels. It gave no value for 1 more. The tests of the method as it's run here weren't blind: the calculation, and our rules for which values count, were refined after results on those cases had been seen, though nothing was fitted to them."}, "values": {"host_band_gap_eV": 1.78, "stable_charges": [1, -1], "transition_levels": [{"charges": "+1/-1", "above_valence_band_eV": 0.74, "below_conduction_band_eV": 1.04}]}}}, "agreement": "The functionals r²SCAN, HSE06 and DD-RSH-CAM agree that this defect can turn positive (a donor level) or negative (an acceptor level), and that it is stable at a charge of +1 and −1. A level counts here however deep it is, and needn't dope the crystal. The one level that can be compared is (+1/−1): r²SCAN, HSE06 and DD-RSH-CAM put it 42%, 41% and 42% of the way up their gaps, and differ by 1% of the gap. These results aren't independent: the hybrids start from r²SCAN's structures and spins, or from each other's, and try no other charge, and r²SCAN takes HSE06's band edges.", "formation_energy_from_the_elements_in_mid_gap": {"about": "The guest comes from its element at 0 K, and any atom that it replaces returns to its own, so no compound limits their chemical potentials. The Fermi level is in the middle of HSE06's gap, and each method has its own lowest charge there. The elements have r²SCAN's structures and magnetic orders in each method, but for weak moments and moves worth under 0.05 eV, and any change that r²SCAN found in a larger supercell is added in each. Unless it's noted otherwise, the r²SCAN and rev-vdW-DF2 values are VASP's, shifted by our DFT code's difference from it on single points in r²SCAN. The HSE06 value comes from the same code and supercells as its levels, with no dispersion forces. The rev-vdW-DF2 value comes from single points in VASP on r²SCAN's structures and spins, at each charge within 0.5 eV of the lowest in r²SCAN. HSE06's and rev-vdW-DF2's formation energies haven't been checked against measurements.", "r²SCAN": {"program": "VASP, shifted towards our DFT code", "charge": -1, "energy_eV": 1.01}, "HSE06": {"program": "our DFT code", "charge": -1, "energy_eV": 1.06, "by_charge_with_fermi_level_at_valence_band_top_eV": {"+1": 0.54, "−1": 1.89}}, "rev-vdW-DF2": {"program": "VASP, shifted towards our DFT code", "charge": -1, "energy_eV": 0.74}, "agreement": {"on_the_sign": "they agree", "spread_eV": 0.32, "spread_as_percent_of_the_mean_size": 34}}, "explaining_quantities": {"about": "These are for the first supercell, and the charges that came out stable, except those whose energy is only an estimate. Each functional relaxes from the last one's structure, and stops once it's predicted to gain under 8 meV more (16 in r²SCAN, after its first step), so distances may be a few hundredths of an Å off its own minimum, or still the last one's. One k-point can split bonds that should be equal, by as much as 6% for a soft centre in a narrow gap, and so a splitting of that size doesn't show a real distortion. A guest's move off its site may be false too. Orbitals are Kohn–Sham ones at the supercell's one k-point, which misses the band edges, and count from that functional's own valence-band top with no correction for the cell's charge, so they aren't transition levels. The nearest atoms needn't all be bonded.", "host_band_edges_on_r²SCAN's_structure_with_the_mean_potentials_aligned": {"r²SCAN": {"valence_band_top_eV": 0.0, "conduction_band_bottom_eV": 1.37}, "HSE06": {"valence_band_top_eV": -0.25, "conduction_band_bottom_eV": 1.4}}, "host_static_permittivity_in_r²SCAN_principal_values": [10.5, 10.5, 10.5], "r²SCAN": {"moments_and_shares": "within VASP's atomic spheres", "by_charge": {"+1": {"nearest_atoms_Å": {"Al": [2.2, 3.1], "As": [2.32, 2.93]}, "largest_move_of_a_host_atom_Å": 0.93, "the_cell's_moment_μB": 0, "highest_filled_orbital": {"eV": -0.25, "percent_on_the_guest": 0}, "lowest_empty_orbital": {"eV": 1.62, "percent_on_the_guest": 19}}, "-1": {"nearest_atoms_Å": {"Al": [2.44, 2.44, 2.44, 2.46], "As": [3.01, 3.02, 3.02, 3.02, 3.02, 3.03]}, "largest_move_of_a_host_atom_Å": 0.16, "the_cell's_moment_μB": 0, "highest_filled_orbital": {"eV": -0.13, "percent_on_the_guest": 2}, "lowest_empty_orbital": {"eV": 2.03, "percent_on_the_guest": 0}}}}, "HSE06": {"moments_and_shares": "Hirshfeld's and Voronoi's, in our DFT code", "by_charge": {"+1": {"nearest_atoms_Å": {"Al": [2.21, 3.13], "As": [2.29, 2.93]}, "largest_move_of_a_host_atom_Å": 0.92, "the_cell's_moment_μB": 0, "highest_filled_orbital": {"eV": -0.27, "percent_on_the_guest": 0}, "lowest_empty_orbital": {"eV": 2.02, "percent_on_the_guest": 5}}, "-1": {"nearest_atoms_Å": {"Al": [2.44, 2.45, 2.45, 2.46], "As": [3.0, 3.01, 3.01, 3.01, 3.01, 3.02]}, "largest_move_of_a_host_atom_Å": 0.15, "the_cell's_moment_μB": 0, "highest_filled_orbital": {"eV": -0.14, "percent_on_the_guest": 1}, "lowest_empty_orbital": {"eV": 2.33, "percent_on_the_guest": 0}}}}, "DD-RSH-CAM": {"moments_and_shares": "Hirshfeld's and Voronoi's, in our DFT code", "by_charge": {"+1": {"nearest_atoms_Å": {"Al": [2.2, 3.13], "As": [2.28, 2.93]}, "largest_move_of_a_host_atom_Å": 0.91, "the_cell's_moment_μB": 0, "highest_filled_orbital": {"eV": -0.28, "percent_on_the_guest": 0}, "lowest_empty_orbital": {"eV": 2.15, "percent_on_the_guest": 4}}, "-1": {"nearest_atoms_Å": {"Al": [2.44, 2.44, 2.45, 2.46], "As": [3.0, 3.01, 3.01, 3.01, 3.01, 3.02]}, "largest_move_of_a_host_atom_Å": 0.15, "the_cell's_moment_μB": 0, "highest_filled_orbital": {"eV": -0.15, "percent_on_the_guest": 1}, "lowest_empty_orbital": {"eV": 2.44, "percent_on_the_guest": 0}}}}}, "structure": {"host": {"relaxed_in": "r²SCAN", "relaxed_by": "our DFT code", "cell": {"a": 11.485}, "sites": [["Al", "16e", 0.13, 0.13, 0.13], ["Al", "16e", 0.6246, 0.6246, 0.6246], ["Sb", "4a", 0, 0, 0], ["As", "4b", 0.5, 0.5, 0.5], ["As", "24g", 0.5005, 0.25, 0.25]], "starting_structure": "an ordered model of a disordered alloy, made by putting other elements into a structure from the Materials Project or the Crystallography Open Database and relaxing it with the learned potential PET-OMat"}, "defect_in_r²SCAN": {"supercell_vectors_Å": [[0.0, 11.485, 0.0], [-11.485, 0.0, 0.0], [0.0, 0.0, 11.485]], "the_16_nearest_atoms_from_the_guest_by_charge_Å": {"+1": [["Al", -0.88, 0.78, -1.86], ["As", 1.56, -1.68, 0.38], ["As", -2.11, 2.02, -0.08], ["Al", 2.7, 0.23, 1.51], ["Al", -0.42, -2.72, 1.56], ["Sb", 1.01, 1.75, 2.79], ["As", -1.85, -1.09, 2.79], ["Al", -0.52, 3.29, 1.32], ["Al", -3.33, 0.38, 1.39], ["As", 0.97, 1.87, -2.99], ["As", -1.95, -1.08, -2.96], ["Al", 2.64, -2.55, -1.59], ["As", 3.85, 1.76, -0.03], ["Al", 2.39, 3.22, -1.45], ["Al", -0.5, 0.3, 4.31], ["As", -1.87, -3.94, -0.02]], "-1": [["Al", 1.41, -1.4, 1.41], ["Al", 1.41, 1.42, -1.41], ["Al", -1.41, -1.4, -1.42], ["Al", -1.42, 1.43, 1.42], ["As", 0.0, -3.01, 0.0], ["As", 0.0, 0.02, 3.02], ["As", -3.02, 0.02, 0.0], ["As", 3.02, 0.01, 0.0], ["As", 0.0, 0.01, -3.02], ["As", 0.0, 3.03, 0.0], ["Al", -1.39, -4.4, 1.39], ["Al", -1.39, -1.38, 4.41], ["Al", -4.41, -1.38, 1.39], ["Al", 4.41, -1.39, -1.39], ["Al", 1.39, -4.41, -1.39], ["Al", 1.39, -1.39, -4.42]]}}}, "notes": {"on all the methods": ["Charges from +1 to −1 were calculated, in a supercell of 64 atoms whose images lie 11.5 Å apart. There, at one mean-value k-point, away from Γ, VASP relaxed 94 defect structures with PBEsol, and then, with r²SCAN, the best at each charge that the defect held. A relaxation stops, often at its first step in the second functional, once it is predicted to gain under 4 meV more in the first or 8 meV in the second (16 after its first step), and that gain is counted. One that runs out of steps may have up to 50 meV left. The size correction (after Kumagai and Oba) uses a static permittivity of 10.5. Of the structures in PBEsol, 60 began from random places, at charges of +1, 0 and −1. An earlier best structure at each such charge was also relaxed further in PBEsol, towards a tolerance of 0.2 meV. Where PBEsol left other forms near the best there, the lowest few were relaxed in r²SCAN too. Last, two in PBEsol began from the best structure of a nearby charge. That stage, with its finds carried to nearby charges, lowered the first supercell's own state by 0.22 eV at +1 and 0.53 eV at 0. Since the first supercell's size can decide between close structures, three more of them, at a charge of +1, were relaxed in r²SCAN in a larger one too. No clearly lower state came of that.", "Only its likeliest places and some random ones were calculated, so a lower one may have been missed.", "A guest that takes a host atom's site, and leaves that atom between the others, can count as this defect too, but the search often misses such forms. The values aren't compared with those of the two as separate defects, which may cost less.", "Only the nearest neighbours are listed, so longer bonds may be left out.", "Every value leaves out spin–orbit coupling, which in r²SCAN narrows the host's gap by 0.13 eV (9%).", "The host was relaxed with its symmetry kept. On a coarser k-mesh that both codes took, VASP's gap with the supercell's PAW files differs from our DFT code's in HSE06 by +0.020 eV (+1.2%), and in DD-RSH-CAM by +0.085 eV (+4.8%). The conduction-band bottom is set by our DFT code's gap, so depths below it from VASP's cells would change by as much against VASP's own.", "DD-RSH-CAM's share of exact exchange comes from the electronic permittivity in r²SCAN, and wasn't made self-consistent. Fitted to the screening in the random-phase approximation on r²SCAN's bands, its inverse range is 1.18 Å⁻¹.", "The search can still miss a lower structure. In 91 settled defects of a random sample, twelve further random starting structures at each charge that they held lowered the least energy at some Fermi level by over 0.1 eV in 11, in r²SCAN's first supercell. The median of those falls was 0.4 eV (17% of the gap), and the largest 1.9 eV. Counting unstable charges too, 27 of 424 states fell by over 0.1 eV. This record's search had one more round than was tested there, and how often that still misses a structure wasn't measured.", "At a charge of +1, the search's last stage replaced its earlier state, for a gain of under 0.5 eV. That earlier state could still be the lower in a larger supercell or a hybrid.", "To scale any error here, 0.1 eV is 6% of this crystal's gap in HSE06. The tests and other runs of ours that the methods' notes cite mostly used earlier builds of the programs."], "on r²SCAN": ["Aligned by the mean electrostatic potential, HSE06's valence-band top lies 0.25 eV below r²SCAN's, and its conduction-band bottom 0.03 eV above r²SCAN's, whose gap is 1.37 eV with the supercell's settings. Unless it is said below, a deep level stays put while those edges move, so its depth changes by that edge's shift.", "With r²SCAN, VASP also relaxed the states that are stable or nearly so in a larger supercell, of 128 atoms whose images lie 16.2 Å apart, and corrected them likewise. That changed their energies by +0.14 eV at +1, +0.06 eV at 0 and +0.03 eV at −1. In that cell they and the perfect crystal were last relaxed with four k-points in place of one, which by itself changed their energies by up to 0.07 eV. The results include those changes, while the structures and the relaxation that follows a capture are the first cell's. Any other charge takes the change of the nearest one that was repeated. Counting from the valence-band top, the first cell alone gave (+1/−1) at 0.76 eV.", "The level (+1/−1) takes more than one electron at once (negative U), and there the charge 0 lies 0.47 eV higher.", "At a charge of −1, it has 4 Al at 2.45 Å. At a charge of +1, it has 1 Al at 2.20 Å and 1 As at 2.32 Å, and one As atom has moved 0.9 Å away from it.", "These energies put the crystal 20 meV per atom above its competing phases of other formulas, which is within the functional's error, so it is taken as level with them, which narrows the chemical potentials' range or fixes them. From its element at 0 K, whatever else that would form, it costs 2.19 eV less.", "At a charge of 0 the defect can capture an electron from the conduction-band bottom, which frees 1.42 eV. Its luminescence isn't settled, since in one parabola the forces would account for under half of the relaxation within the cell (as where a bond forms or breaks, or more rarely where one k-point sets the two states' unlike orientations apart in energy). The atoms then move, by 14.2 amu^½ Å in mass-weighted distance. Any error in HSE06's gap passes into these energies. This capture is at the level (0/−1), 0.23 eV above the valence-band top and 1.42 eV below the conduction-band bottom. That isn't among the levels above, since the state at a charge of 0 misses being stable by 0.47 eV where it comes nearest. In that state, with one unpaired electron and 58% of the atoms' spin on one As, it has 1 Al at 2.15 Å, and one As atom has moved 1.2 Å away from it.", "Cl₂ is taken as no richer than at 1000 K and 1 bar, and all else is at 0 K.", "The chemical potentials rest on energies at 0 K in r²SCAN, by our DFT code, of the elements, the host and any competing phases, each relaxed within its symmetry and searched for lower magnetic states in small cells. Those phases were picked from lists of known and predicted crystals by earlier calculations and learned potentials' estimates, so one may have been missed. Unmeasured cells that seem to be only the host with a little of the guest weren't counted."], "on HSE06": ["Our DFT code then relaxed the perfect cell and three of the defect's structures in HSE06, on the same lattice. The perfect cell's atoms moved by up to 0.01 Å, which gained 0.00 eV, and the defect's structures were given the same moves beforehand. The valence-band top and the gap of 1.66 eV are HSE06's by our DFT code for the crystal's own cell, whose atoms were relaxed likewise, but on a k-mesh and with its symmetry kept. That widened the gap by 0.01 eV.", "At each structure's end our DFT code searched for a lower electronic state, with the net spin free. The atoms were held in that search, so it can miss a state that is lower only once they have moved. For the states that count it found none more than 0.03 eV lower.", "With r²SCAN, VASP also relaxed the states that are stable or nearly so in a larger supercell, of 128 atoms whose images lie 16.2 Å apart, and corrected them likewise. That changed their energies by +0.14 eV at +1, +0.06 eV at 0 and +0.03 eV at −1. In that cell they and the perfect crystal were last relaxed with four k-points in place of one, which by itself changed their energies by up to 0.07 eV. HSE06 wasn't run in that cell, and its energies at those charges are given the same changes. Any other charge takes the change of the nearest one that was repeated.", "As the Fermi level rises through the gap, the defect's charge goes from +1 to −1. (+1/−1) lies 0.68 eV above the valence-band top and 0.99 eV below the conduction-band bottom. It takes more than one electron at once (negative U), and there the charge 0 lies 0.50 eV higher.", "Counting from the valence-band top, the study from r²SCAN's energies, in HSE06's gap of 1.65 eV on r²SCAN's structure, has (+1/−1) at 0.70 eV.", "At a charge of −1, it has 4 Al at 2.45 Å. At a charge of +1, it has 1 Al at 2.21 Å and 1 As at 2.29 Å, and one As atom has moved 0.9 Å away from it.", "The defect's own relaxation in HSE06 gained 0.03 eV at +1, 0.02 eV at 0 and 0.02 eV at −1."], "on DD-RSH-CAM": ["Our DFT code then relaxed the perfect cell and three of the defect's structures in DD-RSH-CAM, on the same lattice. The perfect cell's atoms moved by up to 0.01 Å, which gained 0.00 eV, and the defect's structures were given the same moves beforehand. The valence-band top and the gap of 1.78 eV are DD-RSH-CAM's by our DFT code for the crystal's own cell, whose atoms were relaxed likewise, but on a k-mesh and with its symmetry kept. That hardly changed the gap. DD-RSH-CAM's share of exact exchange falls from 100% at short range to 12% at long range, which is the inverse of the crystal's electronic permittivity, and is half way between at 0.4 Å.", "At each structure's end our DFT code searched for a lower electronic state, with the net spin free. The atoms were held in that search, so it can miss a state that is lower only once they have moved. For the states that count it found none more than 0.03 eV lower.", "With r²SCAN, VASP also relaxed the states that are stable or nearly so in a larger supercell, of 128 atoms whose images lie 16.2 Å apart, and corrected them likewise. That changed their energies by +0.14 eV at +1, +0.06 eV at 0 and +0.03 eV at −1. In that cell they and the perfect crystal were last relaxed with four k-points in place of one, which by itself changed their energies by up to 0.07 eV. DD-RSH-CAM wasn't run in that cell, and its energies at those charges are given the same changes. Any other charge takes the change of the nearest one that was repeated.", "As the Fermi level rises through the gap, the defect's charge goes from +1 to −1. (+1/−1) lies 0.74 eV above the valence-band top and 1.04 eV below the conduction-band bottom. It takes more than one electron at once (negative U), and there the charge 0 lies 0.51 eV higher.", "Counting from the valence-band top, the study from r²SCAN's energies, in HSE06's gap of 1.7 eV, has (+1/−1) at 0.70 eV. That puts (+1/−1) 0.95 eV below HSE06's conduction-band bottom.", "At a charge of −1, it has 4 Al at 2.45 Å. At a charge of +1, it has 1 Al at 2.20 Å and 1 As at 2.28 Å, and one As atom has moved 0.9 Å away from it.", "The defect's own relaxation in DD-RSH-CAM gained 0.03 eV at +1, 0.01 eV at 0 and 0.02 eV at −1."]}, "run_times": ["HSE06 single point, with a search for lower states, in our DFT code (64 atoms): 432 s on 8 vCPUs (Intel Xeon).", "HSE06 relaxation, with a search for lower states, in our DFT code, 4 runs (64 to 65 atoms): 186 to 521 s each on 8 vCPUs (AMD EPYC, Intel Xeon).", "HSE06 band edges of the host in our DFT code, 2 runs (16 atoms): 21 to 51 s each on 16 vCPUs (AMD EPYC, Intel Xeon).", "HSE06 relaxation of the host's own cell in our DFT code (16 atoms): 30 s on 8 vCPUs (AMD EPYC).", "DD-RSH-CAM single point, with a search for lower states, in our DFT code (64 atoms): 386 s on 8 vCPUs (Intel Xeon).", "DD-RSH-CAM relaxation, with a search for lower states, in our DFT code, 4 runs (64 to 65 atoms): 284 to 1,642 s each on 8 vCPUs (AMD EPYC, Intel Xeon).", "DD-RSH-CAM band edges of the host in our DFT code (16 atoms): 75 s on 16 vCPUs (Intel Xeon).", "DD-RSH-CAM relaxation of the host's own cell in our DFT code (16 atoms): 45 s on 8 vCPUs (AMD EPYC).", "HSE06 single point of a reference in our DFT code (2 atoms): 5 s on 8 vCPUs (AMD EPYC).", "r²SCAN single point, with a search for lower states, in our DFT code, 3 runs (64 to 65 atoms): 36 to 67 s each on 8 vCPUs (AMD EPYC, Intel Xeon).", "r²SCAN single point of a reference in our DFT code (2 atoms): 3 s on 8 vCPUs (AMD EPYC)."]}